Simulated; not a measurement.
{"formula": "Ca2Te3O8", "space_group": "C2/c", "property": "refractive index and optical absorption", "method": {"name": "r²SCAN by independent particles, moved to HSE06's gap, without excitons, local fields, phonons or spin–orbit coupling", "program": "dft", "known_error": "In our tests on 54 crystals with direct gaps over 1.2 eV, it missed the refractive index measured below the gap by 3% on average, while Abbe numbers were about a quarter too high, and absorption near the edge was often only half the measured."}, "notes": ["Local fields, which are strong in a molecule or a molecular ion, would lower the index most along its bonds, and can halve the birefringence. If p, d or f levels of Te form a band edge, spin–orbit coupling mixes them, which can brighten a weak or forbidden transition, though not one that parity forbids, and can shrink the spread between polarisations.", "Coordinates of k are in the reciprocal axes of the conventional cell.", "The remaining notes are on the crystal's structure and ground state.", "The gap in r²SCAN is typically 20 to 30% too narrow, by our tests."], "caution": "The crystal's structure or ground state is in some doubt; see the notes after the results.", "structure": {"cell": {"a": 13.518, "b": 5.774, "c": 12.435, "beta": 96.18}, "sites": [["Ca", "8f", 0.2272, 0.1898, 0.3534], ["Te", "4e", 0, 0.8813, 0.25], ["Te", "8f", 0.1417, 0.1729, 0.0648], ["O", "8f", 0.0666, 0.0786, 0.3509], ["O", "8f", 0.1199, 0.0971, 0.6522], ["O", "8f", 0.1973, 0.3447, 0.1825], ["O", "8f", 0.244, 0.4835, 0.974]], "relaxed_in": "r²SCAN", "starting_structure": "a guess, made by putting other elements into another crystal's structure, and relaxing or resizing it with learned potentials"}, "values": {"refractive_index_at_long_wavelengths": 1.83, "electronic_permittivity": 3.34, "refractive_index_at_589_nm": 1.87, "refractive_index_at_589_nm_by_polarisation": {"at 41° from a": 1.82, "along b": 1.84, "at 35° from c": 1.95}, "birefringence_at_long_wavelengths": 0.119, "birefringence_at_589_nm": 0.134, "abbe_number": 29, "onset_of_direct_absorption_at_1_per_μm_eV": 4.95, "onset_above_band_gap_eV": 0.0, "onset_of_direct_absorption_at_10_per_μm_eV": 5.24, "direct_absorption_at_589_nm_per_μm": 0, "efficiency_of_an_ideal_solar_cell_0.5_μm_thick_by_direct_absorption_percent": 0.0}, "ground_state": {"method": "r²SCAN", "program": "dft", "energy_above_hull_meV_per_atom": 16, "magnetic_order": "none"}, "notes_on_the_results": {"notes": ["Every transition is moved up by 0.82 eV, which makes the least direct gap 4.94 eV, as in HSE06. That is also its band gap.", "The transition across r²SCAN's least direct gap, at the zone-boundary point k = (0.5, 0.5, −0.5), is weak: its Kane energy 2|p|²/m is 0.88 eV, as a mean over polarisations. The first transition at that point whose mean Kane energy is 1 eV or more lies 1.11 eV higher.", "Some polarisation reaches 1 per μm at 4.94 eV, and at 5.21 eV all of them do, a spread of 0.27 eV. The first polarisation lies at 16° from a and the last at 17° from c, 85° apart.", "Up to 12 eV, the mean ε₂, smoothed by 0.1 eV, has peaks of 4.8 at 6.7 eV, 3.1 at 9.2 eV and 3.9 at 10.2 eV.", "The onsets share the error of HSE06's gap. In our tests on crystals other than halides to which it gave 4 to 6 eV, HSE06 missed 14 measured band gaps by 0.4 eV on average, nearly always too narrow, and 28 edges of absorption by as much, either way.", "The remaining notes are on the crystal's structure and ground state.", "Another structure of this formula, one built by analogy with a form of Pb₂Te₃O₈, in space group Cmcm, lies 12 meV per atom below the crystal."]}, "run_times": {"this_property": ["HSE06 single point with band energies (26 atoms, 15 k-points, bands at 6 k-points): 52 s on 16 vCPUs (AMD EPYC).", "r²SCAN single point with independent-particle optics, 2 runs (26 atoms, 50 k-points): 22 s (1 k-point for the optics, 71 empty bands) and 6.2 min (115 empty bands, k·p interpolation between the k-points) on 16 vCPUs (AMD EPYC).", "Together these used 2.0 vCPU-hours."]}}